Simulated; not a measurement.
{"subject": "Segregation of Nb to the coincidence interface of Mo(001) with TiN(001)", "series": ["Guests at the coincidence interface of Mo(001) with TiN(001), in which the guest changes", "Nb at the interfaces of Mo (bcc), in which the other material or the faces that meet changes"], "method": "Plane-wave PAW r²SCAN in our DFT code, at a cutoff of 510 eV, with no spin–orbit coupling, zero-point energy or entropy. The periodic cell has 146 sites and one guest for every 0.79 nm² of the interface, 8.9 Å from its images. Its size is fixed, and its second interface, whose atoms are held, is 15.0 Å away across the Mo. The learned potential PET-MAD proposed forms at the interface from 28 starts. r²SCAN relaxed 7 of those forms, mostly the likeliest to be lowest. The perfect crystal, in a cell of 128 sites, was searched likewise. The starts had the guest both on sites and in holes, and an atom that it replaces goes to the perfect crystal. The interface has more symmetry than the whole cell, so some of the forms that were relaxed may be near copies. Only the lowest of any that match is listed. A guest beside a vacancy wasn't tried, and a large one may lie lower there. Nor was it tried on the sites of the TiN or inside that, where it may lie lower. Relaxations ran to 0.015 eV/Å, looser than the program's default, on 5 k-points with a Gaussian smearing of 0.25 eV. Each energy is a single point on 33 k-points, at a smearing of 0.15 eV, with a search for lower electronic states, extrapolated to no smearing. In those the program solves a few k-points and interpolates to the rest, which isn't its default, and the search's trials take a coarser mesh. The other cells' meshes are about as dense. The other methods are such single points on r²SCAN's lowest structures, scaled to their own volume of Mo: PBEsol (480 eV, lengths × 0.9932) and RPBE (480 eV, lengths × 1.008). Neighbours are an element's atoms up to 1.25 times as far as its nearest. A segregation energy is a form's energy less that of the guest's lowest form in the perfect crystal, so a negative one means that the interface binds it. Whether the guest would dissolve or precipitate isn't tested.", "known_errors": "In our tests on 6 cases at interfaces, twice the area moved the lowest segregation energy by 0.04 eV on average (8% of the mean size, and at most 0.11 eV), and the change in the work of separation by 0.07 eV on average (8% of the mean size, and at most 0.18 eV). Harder searches on other potentials found a form over 0.05 eV lower, in the bulk or at the interface, in none of 20 random cases, and on the faces in 4 of 20. None of those tests had a compound wire or SiO2. ", "lab_check": "Too few measurements could be compared to pass or fail our segregation energies at interfaces. Against the only one, a loosely measured enthalpy at Al's interface with Al₂O₃, r²SCAN bound the guest too weakly, by 57% of the measured size.", "clean_interface": {"method": "r²SCAN", "surface_cells_of_wire_and_partner": [8, 9], "angle_between_their_shortest_lattice_vectors_deg": 45.0, "wire_strain_percent": 0, "partner_principal_strains_percent": [-0.7, -0.7], "wire_thickness_A": 15.0, "partner_thickness_A": 8.7, "wire_atoms_in_a_full_layer": 8, "wire_atoms_added_at_the_interface": 2, "wires_outer_layers": [{"atoms": 10, "spacing_from_the_partners_first_layer_A": 2.23}], "pairs_across_the_interface": {"Mo-N": {"shortest_A": 2.03, "within_2.7_A": {"pairs_per_nm2": 11.3, "mean_A": 2.19}}, "Mo-Ti": {"shortest_A": 2.56, "within_3.77_A": {"pairs_per_nm2": 46.6, "mean_A": 3.04}}}, "work_of_separation_J_m2": 2.38, "parted_face": "The faces keep the interface's own arrangement or number of atoms, so they aren't both perfect.", "work_of_adhesion_against_a_perfect_face_J_m2": 2.26, "work_of_parting_one_layer_within_the_wire_J_m2": 4.89, "found_by": "learned potentials' searches over translations and the number of the wire's atoms, with the lowest forms relaxed in r²SCAN. The orientation and termination were chosen, and the interface was kept sharp."}, "in_the_perfect_crystal": [{"form": "in place of Mo", "r²SCAN": {"site_without_the_guest": {"neighbours": "14 Mo at a mean 2.91 Å", "Voronoi_volume_A3": 15.6}, "guest_to_neighbours_A": {"Mo": [2.75, 2.75, 2.75, 2.75, 2.75, 2.75, 2.75, 2.75, 3.16, 3.16, 3.16, 3.16, 3.16, 3.16]}, "guest_Voronoi_volume_A3": 15.9, "largest_move_of_the_host_A": 0.02, "guest_Bader_charge_e": 0.69}}], "at_the_interface": [{"form": "in place of Mo, 1.3 Å from the plane (the roomiest site)", "r²SCAN": {"site_without_the_guest": {"neighbours": "1 N at a mean 2.35 Å, 9 Mo at a mean 3.00 Å and 4 Ti at a mean 3.19 Å", "Voronoi_volume_A3": 17.7}, "guest_to_neighbours_A": {"N": [2.35], "Mo": [2.8, 2.8, 2.8, 2.81, 3.17, 3.17, 3.18, 3.18, 3.38, 3.49, 3.5, 3.5], "Ti": [3.16, 3.17, 3.17, 3.17]}, "guest_Voronoi_volume_A3": 18.0, "largest_move_of_the_host_A": 0.05, "guest_Bader_charge_e": 0.93, "segregation_energy_eV": -0.58}}, {"form": "in place of Mo, 1.2 Å from the plane", "r²SCAN": {"site_without_the_guest": {"neighbours": "1 N at a mean 2.30 Å, 7 Mo at a mean 2.82 Å and 4 Ti at a mean 3.15 Å", "Voronoi_volume_A3": 16.3}, "guest_to_neighbours_A": {"N": [2.3], "Mo": [2.65, 2.66, 2.7, 2.7, 2.88, 3.17, 3.17], "Ti": [2.81, 3.21, 3.22, 3.36]}, "guest_Voronoi_volume_A3": 16.8, "largest_move_of_the_host_A": 0.05, "guest_Bader_charge_e": 0.67, "segregation_energy_eV": -0.11}}, {"form": "in place of Mo, 2.9 Å from the plane", "r²SCAN": {"site_without_the_guest": {"neighbours": "12 Mo at a mean 2.91 Å", "Voronoi_volume_A3": 16.5}, "guest_to_neighbours_A": {"Mo": [2.65, 2.67, 2.69, 2.69, 2.76, 2.76, 2.91, 3.19, 3.19, 3.22, 3.24, 3.24]}, "guest_Voronoi_volume_A3": 17.0, "largest_move_of_the_host_A": 0.04, "guest_Bader_charge_e": 0.65, "segregation_energy_eV": 0.04}}, {"form": "in place of Mo, 0.8 Å from the plane (the tightest site)", "r²SCAN": {"site_without_the_guest": {"neighbours": "1 N at a mean 2.03 Å and 4 Mo at a mean 2.58 Å", "Voronoi_volume_A3": 15.1}, "guest_to_neighbours_A": {"N": [2.07], "Mo": [2.54, 2.63, 2.64, 2.67]}, "guest_Voronoi_volume_A3": 15.7, "largest_move_of_the_host_A": 0.08, "guest_Bader_charge_e": 0.59, "segregation_energy_eV": 0.28}}], "lowest_form": {"segregation_energy_eV": {"r²SCAN": -0.58, "PBEsol": -0.56, "RPBE": -0.52}, "agreement": "The methods agree on the sign. In r²SCAN, PBEsol and RPBE the interface binds the guest. They span 0.06 eV, or 10% of the largest.", "second_code": "On the same structures and the relaxations' k-points, VASP's r²SCAN differs from our DFT code's by -0.002 eV, or 0.3% of the value."}, "cohesion": {"method": "The cell is parted between its two materials by 13 Å of vacuum, with a dipole correction, and relaxed. The change in the work of separation is the guest's energy on the faces less that in its lowest form at the interface (Rice and Wang's measure), so a positive one strengthens it and a negative one embrittles it. This is ideal brittle parting, with no plasticity, and it matters only as far as the guest gathers there. r²SCAN relaxed 5 of the potential's forms on the faces. Some places that would also draw an added Mo atom out of the perfect crystal aren't counted for an added guest. The two materials stay joined at the cell's second interface.", "lab_check": "This sort missed its lab check, of the sign of a guest's effect on adhesion. With the guest in the lowest form that counted on either face, r²SCAN (in some cases r²SCAN+rVV10) had the right sign in 12 of 13 cases where it lowers a measured adhesion, and in 6 of 11 where it raises one (3 of 11 before we found values on oxides' faces unsound, and stopped counting them). With the guest kept on the wire's face those were 9 of 13 and 9 of 11. Most of the measurements are loose, and a bare face can be far more reactive than a real one.", "doubts": ["Some of these results are doubtful; see the notes after them."], "with_the_guest_on_the_face_of_the_wire": {"form": "in place of Mo, 1.2 Å beneath the outermost plane of the face of Mo, though open to the vacuum", "r²SCAN": {"site_without_the_guest": {"neighbours": "11 Mo at a mean 2.85 Å"}, "guest_to_neighbours_A": {"Mo": [2.63, 2.64, 2.78, 2.78, 2.79, 2.79, 3.03, 3.08, 3.09, 3.15, 3.21]}, "largest_move_of_the_host_A": 0.12, "guest_Bader_charge_e": 0.72, "change_in_work_function_eV": 0.0, "segregation_energy_eV": -0.24}, "change_in_work_of_separation_eV_per_guest": {"r²SCAN": 0.33, "PBEsol": 0.34, "RPBE": 0.33}, "at_this_coverage": {"r²SCAN": {"J_m2": 0.07, "percent_of_the_clean_work": 2.8}}, "agreement": "The methods agree on the sign. In r²SCAN, PBEsol and RPBE it raises the work of separation of the interface. They span 0.01 eV, or 3% of the largest."}, "with_the_guest_on_the_face_of_the_other_material": {"form": "added, 1.8 Å beyond the outermost plane of the face of TiN", "r²SCAN": {"guest_to_neighbours_A": {"N": [1.94]}, "largest_move_of_the_host_A": 0.13, "guest_Bader_charge_e": 0.09, "change_in_work_function_eV": -0.16, "segregation_energy_eV": 3.98}, "change_in_work_of_separation_eV_per_guest": {"r²SCAN": 4.56, "PBEsol": 4.82, "RPBE": 4.49}, "at_this_coverage": {"r²SCAN": {"J_m2": 0.92, "percent_of_the_clean_work": 38.7}}, "agreement": "The methods agree on the sign. In r²SCAN, PBEsol and RPBE it raises the work of this parting, which isn't the easiest. They span 0.33 eV, or 7% of the largest."}, "notes_on_the_results": {"doubts": ["In r²SCAN, on the faces, the final single point has forces of up to 0.44 eV/Å, so the form may lie somewhat lower."]}}, "structure": {"about": "The lowest form at the interface, relaxed in r²SCAN, in Å, from the guest outwards. The interface is normal to z.", "cell": [[6.301, 6.301, 0.0], [-6.301, 6.301, 0.0], [-0.391, -0.391, 23.641]], "atoms": "Nb 0.00 0.00 0.00; N 0.00 0.00 2.35; Mo -1.48 -1.48 -1.86; Mo 1.48 -1.47 -1.87; Mo -1.48 1.48 -1.87; Mo 1.48 1.48 -1.87; Ti 0.00 -2.05 2.41; Ti -2.05 0.00 2.41; Ti 2.05 0.01 2.42; Ti 0.00 2.05 2.42; Mo -2.22 -2.22 0.43; Mo 2.22 -2.23 0.42; Mo -2.23 2.23 0.42; Mo 2.23 2.23 0.42; Mo 0.00 0.00 -3.38; Mo 0.00 -3.49 0.04; Mo 3.50 0.01 0.04; Mo -3.50 0.00 0.04; Mo 0.00 3.51 0.05; N 2.11 -2.10 2.45; N -2.11 2.11 2.45; N -2.10 -2.10 2.46; N 2.11 2.11 2.46; Ti 0.00 0.00 4.54; Mo 0.00 -3.19 -3.30; Mo -3.19 0.00 -3.30; Mo 3.19 0.00 -3.30; Mo 0.00 3.20 -3.30; N 4.19 0.00 2.24; N 0.00 4.19 2.25; N 0.00 -4.18 2.26; N -4.19 0.00 2.26; N 2.11 0.00 4.51; N 0.00 2.12 4.51; N 0.00 -2.11 4.52; N -2.11 0.00 4.52; Mo 1.66 -4.64 -1.71; Mo 4.65 -1.65 -1.70; Mo 4.64 1.66 -1.70; Mo 1.66 4.64 -1.70; Ti 4.26 -2.04 2.42; Ti -2.04 -4.26 2.43; Ti -4.26 -2.04 2.43; Ti 2.04 -4.26 2.43; Ti 2.10 -2.10 4.47; Ti -2.10 2.10 4.47; Ti -2.10 -2.09 4.49; Ti 2.10 2.10 4.49; Mo -1.58 -1.58 -4.90; Mo 1.58 -1.58 -4.92; Mo -1.58 1.58 -4.92; Mo 1.58 1.59 -4.92; Mo 3.15 -3.15 -3.29; Mo 3.15 3.15 -3.30; Ti 4.23 0.01 4.47; Ti 0.00 4.23 4.47; Ti 0.00 -4.22 4.50; Ti -4.23 0.01 4.50; Mo 6.31 0.01 -0.59; Mo 0.00 0.00 -6.46; N 4.20 -2.10 4.46; N -2.10 -4.19 4.49; N -4.20 -2.10 4.50; N 2.10 -4.20 4.49; Ti 0.00 -6.30 1.99; N 0.00 0.00 6.62; Ti 2.12 -0.02 6.62; Ti -0.02 2.12 6.62; Mo 1.58 -4.72 -4.88; Mo 4.72 1.58 -4.88; Mo 4.72 -1.57 -4.89; Mo 1.58 4.73 -4.88; Ti -0.02 -2.10 6.67; Ti -2.10 -0.01 6.67; Mo 6.30 0.00 -3.33; Mo 0.00 -3.16 -6.45; Mo -3.16 0.00 -6.45; Mo 3.16 0.00 -6.45; Mo 0.00 3.16 -6.45; N 2.10 2.10 6.61; N 2.09 -2.10 6.63; N -2.10 2.09 6.63; N -2.10 -2.09 6.65; N 0.00 -6.30 4.45; N 0.00 -4.20 6.61; N 4.20 0.01 6.61; N -4.20 0.00 6.61; N 0.01 4.21 6.61; Mo 3.15 -3.15 -6.45; Mo 3.15 3.15 -6.45; Ti 2.12 -4.18 6.61; Ti -2.10 -4.17 6.62; Ti -4.18 -2.10 6.62; Ti 4.19 -2.10 6.61; Mo -1.58 -1.58 -8.01; Mo 1.58 -1.57 -8.06; Mo -1.58 1.59 -8.06; Mo 1.58 1.58 -8.07; Ti 0.07 0.07 8.65; Mo 6.30 0.00 -6.45; N 2.14 -0.01 8.78; N -0.01 2.14 8.78; N -0.03 -2.11 8.89; N -2.11 -0.03 8.89; Ti -0.01 -6.31 6.63; Ti 2.06 2.06 8.68; Ti 2.05 -2.09 8.78; Ti -2.09 2.06 8.78; Ti -2.09 -2.09 8.78; Mo 1.57 -4.73 -8.05; Mo 4.72 1.57 -8.05; Mo 1.57 4.73 -8.05; Mo 4.73 -1.57 -8.07; Mo 0.01 0.01 -9.59; Ti 4.21 0.02 8.69; Ti 0.02 4.22 8.69; Ti 0.05 -4.25 8.68; Ti -4.26 0.05 8.68; N 4.21 -2.09 8.58; N 2.13 -4.17 8.76; N -2.12 -4.18 8.78; N -4.18 -2.12 8.78; Mo 0.01 -3.16 -9.58; Mo -3.17 0.01 -9.58; Mo 3.16 0.00 -9.61; Mo 0.00 3.16 -9.61; Mo 3.14 3.14 -9.60; Mo 3.16 -3.14 -9.60; N -0.01 -6.31 8.78; Mo -0.58 -0.57 11.01; Mo 2.65 -0.34 10.92; Mo -0.35 2.65 10.92; Mo -1.58 -1.58 -11.04; Mo 1.60 -1.57 -11.19; Mo -1.58 1.60 -11.19; Mo 1.58 1.58 -11.23; Mo -0.50 -3.31 10.98; Mo -3.32 -0.49 10.98; Mo 6.29 -0.01 -9.61; Mo 2.92 2.92 10.93; Mo 2.66 -3.64 10.92; Mo 1.57 -4.73 -11.22; Mo 4.73 1.56 -11.23; Mo 1.56 4.73 -11.23; Mo 4.72 -1.57 -11.27; Mo 5.97 -0.33 10.93"}, "run_times": ["relaxations with the learned potential PET-MAD, which propose the guest's sites, 3 runs (128 to 146 atoms): 109 to 312 s each on 16 vCPUs (AMD EPYC).", "r²SCAN relaxation in our DFT code, 13 runs (128 to 146 atoms): 151 to 882 s each on 8 vCPUs (AMD EPYC, Intel Xeon).", "r²SCAN single point, with a search for lower electronic states, in our DFT code, 13 runs (128 to 147 atoms): 35 to 124 s each on one H200.", "r²SCAN single point, with a search for lower electronic states, in our DFT code (128 atoms): 587 s on 16 vCPUs (AMD EPYC).", "PBEsol stresses of the perfect crystal, for its lattice, in our DFT code (1 atoms): 5 s on 16 vCPUs (AMD EPYC).", "PBEsol single point, with a search for lower electronic states, in our DFT code, 4 runs (128 to 147 atoms): 28 to 37 s each on one H200.", "PBEsol single point, with a search for lower electronic states, in our DFT code (128 atoms): 269 s on 16 vCPUs (AMD EPYC).", "RPBE stresses of the perfect crystal, for its lattice, in our DFT code (1 atoms): 4 s on 16 vCPUs (AMD EPYC).", "RPBE single point, with a search for lower electronic states, in our DFT code, 6 runs (128 to 147 atoms): 20 to 36 s each on one H200.", "RPBE single point, with a search for lower electronic states, in our DFT code (128 atoms): 164 s on 16 vCPUs (AMD EPYC).", "PBEsol single point, with a search for lower electronic states, in our DFT code, 2 runs (146 atoms): 28 to 34 s each on one H100.", "r²SCAN relaxation in our DFT code, 6 runs (146 to 147 atoms): 15 to 22 s each on one H200.", "r²SCAN relaxation in our DFT code (146 atoms): 573 s on 16 vCPUs (AMD EPYC)."]}